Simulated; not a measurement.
{"formula": "Se", "space_group": "P3_221", "property": "lattice thermal conductivity", "of": {"temperature_K": 300}, "method": {"name": "harmonic phonons by finite displacements in r²SCAN+rVV10", "program": "Our DFT code for the forces and phonopy 4.13 for the interpolation, with our own scripts for the force constants and sums", "known_error": "In our tests of r²SCAN, 11 of 136 crystals with a measured structure had an imaginary mode, and in 7 crystals whose lowest mode was at 20i to 73i cm⁻¹, VASP's lay within 9 cm⁻¹ of it."}, "notes": ["The remaining notes are on the crystal's structure and ground state.", "The gap in r²SCAN+rVV10 is typically 20 to 30% too narrow, by our tests."], "values": {"conductivity_W_per_m_K": null}, "structure": {"cell": {"a": 7.771, "c": 4.859}, "sites": [["Se", "3a", 0.1286, 0, "2/3"], ["Se", "6c", 0.221, 0.6912, 0.0964]], "relaxed_in": "r²SCAN+rVV10", "starting_structure": "a calculated one from the Alexandria database"}, "ground_state": {"method": "r²SCAN+rVV10", "program": "our DFT code", "energy_above_hull_meV_per_atom": 21, "magnetic_order": "none"}, "notes_on_the_results": {"notes": ["No conductivity was calculated, since the Boltzmann equation needs every phonon to be real.", "There are imaginary modes at 1 of the 4 wavevectors that were calculated. The lowest calculated mode is 13i cm⁻¹ at Γ. So the crystal would probably distort at 0 K, unless zero-point motion prevents it. Heat can make such a structure stable, which harmonic phonons can't show.", "The remaining notes are on the crystal's structure and ground state.", "Another structure of this formula, a measured one (COD 9008579) in space group P3_221 too but with its atoms arranged differently, lies 21 meV per atom below the crystal."]}, "run_times": {"this_property": ["Our DFT code, r²SCAN+rVV10 single point (9 atoms, 128 k-points): 21 s on 4 vCPUs (Intel Xeon).", "Our DFT code, r²SCAN+rVV10 single point, 43 runs: from 11 s (9 atoms, 128 k-points) to 61 s (18 atoms, 64 k-points) on 16 vCPUs (Intel Xeon), summing to 23 min.", "phonopy, phonon spectrum and thermal properties from given force constants (9 atoms): 1 s on 4 vCPUs (Intel Xeon).", "phonopy, phonon density of states from given force constants (9 atoms): 1 s on 4 vCPUs (Intel Xeon).", "Together these used 6.3 vCPU-hours."]}}